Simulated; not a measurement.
{"formula": "BaLa2PtO5", "space_group": "P4/mbm", "property": "point defect", "of": {"defect": "La vacancy"}, "method": {"name": "r²SCAN supercell at one k-point, searched from several starting structures in PBEsol, corrected for its size, and set against HSE06's band edges", "program": "VASP 6.6.1, with our DFT code for the band edges and the permittivity, and pydefect 0.10.1 for the correction", "known_error": "This sort of defect wasn't checked systematically, but donors' levels deeper than 0.1 eV were 0.4 eV from measured ones on average, and anion vacancies' 0.6 eV, and localised holes were up to 0.8 eV too deep; formation energies were 0.5 eV off for Schottky and Frenkel pairs, nearly all in halides, and a like calculation of neutral oxygen vacancies was 0.8 eV off."}, "notes": ["Charges from +1 to −3 were calculated, in a supercell of 72 atoms whose images lie 11.4 Å apart. There, at one mean-value k-point, away from Γ, VASP relaxed 33 defect structures with PBEsol, and then, with r²SCAN, the best at each charge that the defect held. A relaxation stops, often at its first step in the second functional, once it is predicted to gain under 4 meV more in the first or 8 meV in the second, and that gain is counted. One that runs out of steps may have up to 50 meV left. The size correction (after Kumagai and Oba) uses a static permittivity of 27 to 31 by axis.", "The remaining notes are on the crystal's structure and ground state.", "In our tests on compounds of Rh, Ir, Pd, Pt or Au with oxygen or a halogen, the gap in r²SCAN was typically 30 to 50% narrower than HSE06's, which may itself be too wide.", "With spin–orbit coupling a gap in r²SCAN is usually too narrow, so it needn't be nearer the real one than the gap without."], "caution": "Some of these results are doubtful; see the notes after them.", "structure": {"cell": {"a": 6.908, "c": 5.945}, "sites": [["Ba", "2a", 0, 0, 0], ["La", "4h", 0.1753, 0.6753, 0.5], ["Pt", "2d", 0, 0.5, 0], ["O", "2b", 0, 0, 0.5], ["O", "8k", 0.3586, 0.8586, 0.2464]], "relaxed_in": "r²SCAN", "starting_structure": "a measured one from the Crystallography Open Database"}, "values": {"host_band_gap_eV": 3.67, "stable_charges": [-1, -2, -3], "further_charges_may_be_stable": true, "transition_levels": [{"charges": "-1/-2", "above_valence_band_eV": null, "below_conduction_band_eV": null}, {"charges": "-2/-3", "above_valence_band_eV": 0.83, "below_conduction_band_eV": 2.84, "kind": "hole localised at the defect"}], "formation_energy_with_fermi_level_at_valence_band_top_eV": {"-1": null, "-2": 3.7, "-3": 4.53}, "formation_energy_with_fermi_level_in_mid_gap_eV": -0.97, "growth_for_these_energies": {"favours_the_defect": "most", "chemical_potentials_from_elements_at_0_K_eV": {"La": -7.62}, "in_equilibrium_with": ["O₂ gas at 1000 K and 1 bar", "solid BaPtO₃ (structure by analogy)"]}, "opposite_growth": {"chemical_potentials_from_elements_at_0_K_eV": {"La": -6.06}, "in_equilibrium_with": ["elemental Pt", "solid La₂O₃ from the Materials Project", "solid BaLa₂O₄ from the Materials Project"], "adds_to_formation_energy_eV": 1.56}, "unpaired_electrons": {"-2": 1, "-3": 0}, "capture_of_a_carrier": {"charge_before": -2, "captures": "electron", "zero_phonon_line_eV": 2.84, "relaxation_energy_eV": 0.64, "mean_phonon_energy_meV": 66, "huang_rhys_factor": 9.7, "classical_barrier_to_nonradiative_capture_eV": 1.87, "emission_peak_if_radiative_eV": 2.19, "emission_width_at_300_K_eV": 0.52}}, "ground_state": {"method": "r²SCAN", "program": "our DFT code", "energy_above_hull_meV_per_atom": 0, "magnetic_order": "none"}, "notes_on_the_results": {"notes": ["Aligned by the mean electrostatic potential, HSE06's valence-band top lies 0.78 eV below r²SCAN's, and its conduction-band bottom 0.19 eV above r²SCAN's, whose gap is 2.70 eV with the supercell's settings. These values leave out spin–orbit coupling, which narrows the ground state's gap by 0.14 eV. Unless it is said below, a deep level stays put while those edges move, so its depth changes by that edge's shift.", "The level (−1/−2) isn't given: a further hole may well be held like the one before it, but this method can't show how deeply. At the level (−2/−3) the hole is localised on a single Pt (one with 4 O neighbours). Its energy is taken from the orbital that it empties, in the distorted cell with that orbital filled, since r²SCAN would spread it out, and moves with the valence-band top from r²SCAN to HSE06. It isn't known whether the defect can turn positive.", "At a charge of −3, its 8 nearest O (at first 2.34 to 2.67 Å away) move about 0.2 Å outwards. At a charge of −2 the defect has the localised hole. 60% of its orbital is on one Pt, with 20% in all on two O nearby. The Pt's 4 bonds to O, of 2.00 to 2.05 Å, shorten by between 0.04 and 0.07 Å.", "At a charge of −2 the defect can capture an electron from the conduction-band bottom, which frees 2.84 eV. The atoms then move, by 2.3 amu^½ Å in mass-weighted distance, and give 0.64 eV to phonons, so the emission peaks at 2.19 eV. Of that relaxation, 0.26 eV is the correction for the cell's size, mostly for the ions' polarisation beyond it. The motion and its forces are only those within the cell. By the forces that set off that motion, the phonons' mean energy is 66 meV, and so the Huang–Rhys factor is 9.7. That makes the band 0.49 eV wide at half its height in the cold, and 0.52 eV at 300 K. The two states' parabolas cross 1.9 eV up, which is the classical barrier to capture without light. Any error in HSE06's gap passes into these energies. Stiff modes rule the phonons' mean energy, so the Huang–Rhys factor is a lower bound. The electron is taken from its band's edge, though by this method it first traps itself in this crystal, by 0.69 eV, which would lower the zero-phonon line by as much. In our tests in GaN, this method's emission peaks were 0.15 to 0.9 eV too low.", "At a charge of +1 at least one starting structure didn't settle, or rearranged the whole cell, and is left out. At a charge of −1 or above, the vacancy's holes can bond the anions around it in many ways. So further starting structures brought those anions together, or moved one towards the empty site. The most promising new structures, if any, were also relaxed in r²SCAN, and count where it finds them clearly lower. A still lower one isn't ruled out. Much of the conduction-band bottom lies on La, whose 4f levels r²SCAN misplaces, so the defect's levels are less sure than usual.", "These further numbers aren't settled. A state at a charge of 0 isn't counted, since this method can't put a further, loosely held hole on the same footing as the trapped first one. If it is counted, then by r²SCAN's own states, at +1, 0, −1, −2 and −3, without the trapped one, (−1/−2) lies 0.27 eV inside the valence band, (0/−3) lies 0.14 eV above the valence-band top and the metastable (0/−1) lies 0.59 eV above the valence-band top. A carrier in a wide orbital is counted from its band edge there, and moves with it from r²SCAN to HSE06. The energy of so spread a hole depends on the cell. At its one k-point, the perfect crystal's highest filled level lies 0.20 eV below the valence-band top.", "By this method a hole also traps itself in the perfect crystal, by 0.37 eV, so no more than the rest of its depth binds it to the defect. Whether a charge more positive than −1 is stable isn't known, since that turns on an energy that this method can't give.", "These numbers aren't settled, and are only for information. With the Fermi level at the valence-band top, the formation energy came out at 3.51 eV or less at a charge of 0 and 3.55 eV or less at −1. A bound isn't a run's energy, but that of the next charge with a weakly bound carrier added.", "O₂ is taken as no richer than at 1000 K and 1 bar, and all else is at 0 K. With the Fermi level less than 2.16 eV below the conduction-band bottom its energy is below zero, so it would form until it had pushed the Fermi level back.", "The size correction reaches 1.5 eV, so the energy at a charge of −3 is less sure. In such a compound of Pt, HSE06's gap may be too wide as well as too narrow, and the levels' depths err with it. The edges' error also passes into the formation energies of charged states, and of those with a shallow or localised carrier."]}, "run_times": {"this_property": ["Our DFT code, r²SCAN single point (18 atoms, 36 k-points): 10 s on 4 vCPUs (AMD EPYC).", "Our DFT code, HSE06 single point with band energies (18 atoms, 36 k-points, bands at 4 k-points): 2.1 min on 16 vCPUs (AMD EPYC).", "Our DFT code, r²SCAN single point with band energies (18 atoms, 5×5×5 k-mesh, bands at 4 k-points): 15 s on 4 vCPUs (AMD EPYC).", "Our DFT code, r²SCAN DFPT Γ-point phonons, permittivity and Born charges with their ground state (18 atoms, 36 k-points, further k-points of its own for the field's response): 43 s on 16 vCPUs (AMD EPYC).", "pydefect, finite-size charge corrections, 42 runs: 2 to 4 s each on 4 vCPUs, summing to 1.8 min.", "Its runs, timed or not, include those on the perfect crystal, and any on an element, but not those behind its hull of competing phases."]}}